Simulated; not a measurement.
{"formula": "ZnC2H6", "space_group": "P2_1/c", "property": "effective masses", "method": {"name": "r²SCAN+rVV10 without spin–orbit coupling or phonons, as the bare bands' conductivity masses, averaged over each edge's carriers at 300 K", "program": "The DFT code and BoltzTraP2 26.3.1", "known_error": "We have no test on crystals of molecules, whose masses depend strongly on the functional, and whose real carriers often hop as small polarons."}, "notes": ["A carrier's mass is the harmonic mean over directions.", "The distance to the next band is the least at one k-point, among the states within 0.1 eV of the edge.", "Coordinates of k are in the reciprocal axes of the conventional cell.", "The remaining notes are on the crystal's structure and ground state.", "In a crystal of molecules, the gap in r²SCAN+rVV10 was typically 35 to 45% narrower than by G₀W₀ in our tests."], "structure": {"cell": {"a": 3.822, "b": 6.676, "c": 7.662, "beta": 122.2}, "sites": [["Zn", "2a", 0, 0, 0], ["C", "4e", 0.1254, 0.1962, 0.2103], ["H", "4e", 0.1408, 0.713, 0.2736], ["H", "4e", 0.1916, 0.1576, 0.6696], ["H", "4e", 0.3898, 0.1496, 0.3598]], "relaxed_in": "r²SCAN+rVV10", "starting_structure": "a calculated one from the Materials Project"}, "values": {"electron_mass_mₑ": 0.97, "electron_masses_by_direction_mₑ": {"at 11° from the normal to the bc plane": 0.46, "along b": 2.0, "at 11° from c": 2.4}, "electron_density_of_states_mass_mₑ": 2.4, "effective_density_of_conduction_states_at_300_K_per_cm3": 9.3e+19, "conduction_bottom_at": "near k = (0.5, 0.25, −1)", "distance_to_the_next_conduction_band_eV": 0.17, "hole_mass_mₑ": 1.8, "hole_masses_by_direction_mₑ": {"along b": 1.3, "at 13° from c": 1.3, "at 13° from the normal to the bc plane": 6.3}, "hole_density_of_states_mass_mₑ": 8.4, "effective_density_of_valence_states_at_300_K_per_cm3": 6.1e+20, "valence_top_at": "near k = (0.01, 0, −0.39)", "distance_to_the_next_valence_band_eV": 0.0}, "ground_state": {"method": "r²SCAN+rVV10", "program": "dft", "energy_above_hull_meV_per_atom": 156, "magnetic_order": "none"}, "run_times": {"this_property": ["r²SCAN+rVV10 single point with band energies, 5 runs (18 atoms, 54 k-points): from 6 s (bands at 103 k-points) to 9 s (bands at 291 k-points) on 16 vCPUs (Intel Xeon), summing to 36 s.", "r²SCAN+rVV10 single point with band energies (18 atoms, 54 k-points, bands at 2 k-points): 5 s on 4 vCPUs (Intel Xeon).", "BoltzTraP2, band interpolation and Boltzmann transport (18 atoms, 4 bands, 611 irreducible k-points): 6 s on 4 vCPUs (AMD EPYC).", "Together these used 10 vCPU-minutes."]}}